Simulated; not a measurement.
{"formula": "Ti2PdCu", "space_group": "Pmmm", "property": "altermagnetism and spin splitting", "method": {"name": "r²SCAN", "program": "dft", "known_error": "Its classing of a given order agreed with a second analysis for all 137 antiferromagnets in our tests, so it is as sure as the calculated order and structure."}, "notes": ["In the calculated order, spins are parallel out to 2.80 Å, and opposed in all of the Ti–Ti pairs at 2.87 Å and in half at 3.84 Å. The real crystal's pattern can be another.", "The remaining notes are on the crystal's structure and ground state.", "r²SCAN can give a metal moments that are too large, or that the real one lacks, and can choose the wrong order."], "structure": {"cell": {"a": 2.804, "b": 3.839, "c": 5.497}, "sites": [["Ti", "2q", 0, 0, 0.2608], ["Pd", "1f", 0.5, 0.5, 0], ["Cu", "1h", 0.5, 0.5, 0.5]], "relaxed_in": "r²SCAN", "starting_structure": "a calculated one from the Alexandria database"}, "values": {"is_altermagnet": false, "largest_spin_moment_within_a_sphere_μB": 0.66}, "ground_state": {"method": "r²SCAN", "program": "dft", "energy_above_hull_meV_per_atom": 65, "magnetic_order": "antiferromagnetic"}, "notes_on_the_results": {"notes": ["It isn't an altermagnet, since a translation takes one spin's atoms to the other's, which makes the two spins' bands the same at every k-point. None of the orders that were searched is one."]}}